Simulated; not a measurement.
{"formula": "Li2Pd3B", "space_group": "P4_332", "property": "relaxed structure and ground state", "method": {"name": "PBEsol", "program": "dft", "in_general": "The crystal is relaxed with density functional theory in a plane-wave PAW code, using PBEsol, a GGA functional, with spin. DFT starts from a learned potential's guess (PET-MAD or PET-OMat) where that lies near the starting structure, and from the starting structure too where the guess goes far. A few collinear magnetic orders are tried wherever a moment survives, and the relaxation keeps the starting symmetry unless such an order lowers it. All this is at 0 K, for perfectly ordered crystals, without zero-point energy, spin–orbit coupling, a Hubbard U or long-range dispersion forces."}, "values": {"volume_Å3_per_atom": 12.7, "density_g_per_cm3": 7.5, "formation_energy_eV_per_atom": -0.456, "band_gap_eV": 0.0, "magnetic_order": "none"}, "structure": {"cell": {"a": 6.73}, "sites": [["Li", "8c", 0.4446, 0.4446, 0.4446], ["Pd", "12d", 0.125, 0.695, 0.555], ["B", "4a", 0.125, 0.125, 0.125]], "relaxed_in": "PBEsol", "starting_structure": "a measured one from the Crystallography Open Database", "before_relaxation": {"space_group": "P4_332", "cell": {"a": 6.753}, "sites": [["Li", "8c", 0.4428, 0.4428, 0.4428], ["Pd", "12d", 0.125, 0.6958, 0.5542], ["B", "4a", 0.125, 0.125, 0.125]]}}, "measured": ["Measured at an unlisted temperature: a = 6.753 Å (Eibenstein and Jung, Journal of Solid State Chemistry, 1997; COD 1511224). The relaxed volume is 1.0% smaller. In the measured cell, the relaxed fractional coordinates put every atom within 0.03 Å of its measured place."], "notes_on_the_results": {"notes": ["Relaxed Li₂Pd₃B: space group P4_332, 24 atoms in the primitive cell, 12.70 Å³ per atom, 7.50 g/cm³", "Neighbours: Li has 3 Li at 2.56 Å and 9 Pd (3 at 2.71, 3 at 2.82 and 3 at 2.83 Å). Pd has 2 B at 2.13 Å (152° apart), 6 Li (2 at 2.71, 2 at 2.82 and 2 at 2.83 Å) and 6 Pd (4 at 2.77 and 2 at 2.97 Å). B has 6 Pd at 2.13 Å.", "Formation energy: −0.456 eV per atom, from bcc Li (space group Im-3m), fcc Pd (space group Fm-3m) and α-rhombohedral B (space group R-3m).", "Magnetism: no moments. No lower state came from starting with parallel spins.", "Band gap (PBEsol): none, so it is a metal. The density of states at the Fermi level, averaged over about 0.1 eV, is 0.38 per eV per atom."]}, "run_times": {"this_calculation": ["PBEsol single point, 5 runs (24 atoms): from 13 s (108 k-points, light settings) to 40 s (500 k-points) on 4 vCPUs, summing to 1.7 min.", "PBEsol relaxation (24 atoms, 128 k-points, 6 steps): 9 s on 16 vCPUs (AMD EPYC).", "PBEsol single point with band energies (24 atoms, 128 k-points, bands at 48 k-points): 9 s on 16 vCPUs (AMD EPYC).", "Together these used 12 vCPU-minutes."]}}